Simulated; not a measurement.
{"subject": "Diffusion of one Ni adatom on Ag(111) under 1.5% of biaxial compression", "series": ["Adatoms on Ag(111) under 1.5% of biaxial compression, in which the adatom changes", "Ni adatoms on Ag(111), under strain, in which the biaxial strain changes"], "substrate": "The cell has Ag₆₄ and one adatom, in 11.36 × 11.36 Å at 60°, and is 22.6 Å high. It was cut from the fcc crystal (a = 4.077 Å in r²SCAN+rVV10), with close-packed rows along x, and its lowest 32 atoms are held. The clean slab was relaxed in each semilocal method, also from one random shake, which found nothing lower by over 0.02 eV. No other reconstruction was tried, whatever the real face does.", "method": {"r²SCAN+rVV10": "Plane-wave PAW in the DFT code, with a cutoff of 510 eV (the middle of a smooth one), 3 × 3 k-points centred on Γ, Gaussian smearing of 0.15 eV extrapolated to zero, and a dipole correction. Spin is collinear, with a free moment. Each site and saddle is converged to 0.03 eV/Å on DFT's own forces, and each saddle's DFT curvature along its path is negative or nearly zero, unless a doubt says otherwise. Forces had an SCF tolerance of 1e-6 eV an atom, which is looser than the default. Each energy had the default, and the program's search for lower electronic states.", "PBEsol": "Converged in the same way at its own lattice constant (-0.6%), with a cutoff of 420 eV. Its points began at r²SCAN+rVV10's, and it had no search of its own for other sites or paths.", "RPBE": "Converged in the same way at its own lattice constant (+3.3%), with a cutoff of 420 eV. Its points began at r²SCAN+rVV10's, and it had no search of its own for other sites or paths.", "search": "The learned potential PET-OMat-S v1.0.0, corrected to this case's 15 r²SCAN+rVV10 points, proposed the structures. From 6 unlike places it found 2 sites and traced 1 path between sites, and 4 exchanges with one surface atom, of which DFT followed the lowest if it came within about 0.6 eV of the hops. Every energy here is DFT's, but which sites a saddle joins, and the stability of each point in other directions, rest on that corrected potential. An exchange that DFT didn't follow can still end far below the adatom's lowest site.", "left_out": "The energies have no zero-point or thermal part, and no spin–orbit coupling. The cell is neutral, and the surface has no defects but those named."}, "known_errors": ["No measurement on a strained, capped, alloyed or partly covered metal was compared. Against 87 measured barriers on flat faces, mostly of metals, r²SCAN+rVV10's median error is 26% (0.08 eV), more often too high than too low, which misses our mark of 20%. Between cases that share an adatom or a substrate and differ by over 0.1 eV, it has the right order in 169 of 186 pairs, with a mean error of 47% of the mean difference. The measurements have errors too, and those of different laboratories sometimes differ severalfold. On the 67 that all three have, the median errors are 25% in r²SCAN+rVV10, 26% in PBEsol and 19% in RPBE.", "Against 26 measured adsorption energies of metal atoms, nearly all on metals, r²SCAN+rVV10's median error is 26% (0.53 eV; always guessing the measured median gives 15%), and it binds too strongly in 21. That misses our mark of 10%.", "A harder search from other starts, begun on another potential, was made for 24 random cases of this sort. It changed none of 31 barriers by over 0.03 eV, and 2 more had a value in only one of the searches. Rearranged structures are only met by chance, and it met one over 0.1 eV below the usual search's lowest in 1 of those cases. In one its lowest site was 1.6 eV (20%) higher.", "In 15 random cases on flat metals, two more layers with a finer k-mesh and more vacuum changed barriers by a mean of 0.01 eV (2% of their mean size) and at most 0.03 eV, and adsorption energies by a mean of 0.04 eV (1% or less of their mean size) and at most 0.14 eV. In 1 case the larger cell gave no barrier. In one more the two cells' lowest sites were unlike structures, 2.8 eV apart.", "In 11 random cases on flat metals, a wider cell changed barriers by a mean of 0.01 eV (3% of their mean size) and at most 0.07 eV, and adsorption energies by a mean of 0.04 eV (1% of their mean size) and at most 0.11 eV. In one more the two cells' lowest sites were unlike structures, 1.1 eV apart."], "meanings": "An adsorption energy is from the clean slab and the free atom, and is negative where the atom binds. A barrier for hopping is the highest saddle on the lowest route that was found from the adatom's lowest site to a copy of it, less that site's energy. A structure counts as rearranged, and not as a site, if an atom of the slab has left its place, or if the adatom lies over 2 Å below where it would touch the slab from above (by covalent radii).", "energies_eV": {"barrier for hopping, in the easiest direction": {"r²SCAN+rVV10": 0.067, "PBEsol": 0.068, "RPBE": 0.048}, "adsorption energy": {"r²SCAN+rVV10": -2.539, "PBEsol": -3.063, "RPBE": -2.012}}, "agreement_between_methods": ["The barrier for hopping spans 0.020 eV among these 3 methods, or 33% of their mean size.", "The adsorption energy spans 1.051 eV among these 3 methods, or 41% of their mean size.", "They agree on the sign of each energy that more than one of them gives."], "rates_per_second": {"about": "At 25, 100, 250 and 400 °C, for crossing one copy of that saddle from the site that its barrier counts from, by transition-state theory with no tunnelling or recrossing. Every method takes r²SCAN+rVV10's prefactors, which treat the adatom alone, on a held slab, as a quantum harmonic oscillator. The prefactors haven't been checked against measurements, and an error of 0.1 eV in a barrier changes a rate 49-fold at 25 °C and 5.6-fold at 400 °C.", "hopping, in the easiest direction": {"prefactor": "2.1e12, 2.1e12, 2.1e12, 2.1e12 (from vibrations of 2.8, 2.8 and 5.3 THz at the site, and 3.8 and 5.3 THz across the saddle)", "note": "The barrier is under 3 kT from 25 °C in r²SCAN+rVV10, PBEsol and RPBE. The motion is then no longer by separate hops, and the rate is only a scale.", "r²SCAN+rVV10": "1.5e11, 2.6e11, 4.6e11, 6.5e11", "PBEsol": "1.5e11, 2.5e11, 4.5e11, 6.4e11", "RPBE": "3.2e11, 4.6e11, 7.1e11, 9.0e11", "fastest_over_slowest": "2.2, 1.9, 1.6, 1.4"}}, "routes_in_r²SCAN+rVV10": {"barrier for hopping, in the easiest direction": "Routes of this height span the whole plane. On the corrected potential one of them has 2 moves, of 1.6 and 1.6 Å, and advances by (-2.8, 0.0) Å."}, "sites_and_saddles_in_r²SCAN+rVV10": {"lowest site": {"place": "an fcc hollow (above no atom of the second layer)", "nearest_neighbours_A": "2 Ag at 2.53, 1 Ag at 2.54", "height_over_the_clean_slab's_outermost_atom_A": 1.88, "most_displaced_atom_of_the_slab": "Ag, by 0.04 Å", "adatom's_Bader_charge_e": 0.13, "adatom's_Hirshfeld_moment_muB": 1.1, "cell's_moment_muB": 1.05, "change_in_the_work_function_eV": -0.32, "atoms_around_the_adatom_A": "Ni 0.00 0.00 0.00; Ag 1.44 -0.85 -1.91; Ag -0.02 1.67 -1.91; Ag -1.46 -0.84 -1.90; Ag 2.82 1.63 -1.87; Ag -0.02 -3.28 -1.87; Ag -2.85 1.63 -1.87"}, "saddle of the hop": {"energy_over_the_lowest_site_eV": 0.067, "place": "a bridge", "nearest_neighbours_A": "2 Ag at 2.48, 1 Ag at 2.93, 1 Ag at 2.97", "height_over_the_clean_slab's_outermost_atom_A": 1.86, "most_displaced_atom_of_the_slab": "Ag, by 0.15 Å", "adatom's_Bader_charge_e": 0.13, "adatom's_Hirshfeld_moment_muB": 1.1, "cell's_moment_muB": 1.05, "change_in_the_work_function_eV": -0.31, "adatom's_rough_share_of_the_motion_along_the_path": 0.96, "atoms_around_the_adatom_A": "Ni 0.00 0.00 0.00; Ag -0.77 1.30 -1.96; Ag 0.73 -1.32 -1.97; Ag 2.04 1.18 -1.74; Ag -2.08 -1.20 -1.74; Ag 3.55 -1.25 -1.86; Ag 0.69 3.70 -1.86; Ag -3.59 1.22 -1.87; Ag -0.74 -3.72 -1.87"}, "other site 1": {"energy_over_the_lowest_site_eV": 0.008, "place": "an hcp hollow (above an atom of the second layer)", "nearest_neighbours_A": "2 Ag at 2.54, 1 Ag at 2.55", "height_over_the_clean_slab's_outermost_atom_A": 1.89, "most_displaced_atom_of_the_slab": "Ag, by 0.04 Å", "adatom's_Bader_charge_e": 0.13, "adatom's_Hirshfeld_moment_muB": 1.1, "cell's_moment_muB": 1.05, "change_in_the_work_function_eV": -0.33, "atoms_around_the_adatom_A": "Ni 0.00 0.00 0.00; Ag -1.43 0.85 -1.91; Ag 0.02 -1.66 -1.91; Ag 1.46 0.84 -1.91; Ag -2.82 -1.63 -1.87; Ag 0.02 3.29 -1.88; Ag 2.86 -1.63 -1.88"}}, "clean_surface": {"work_function_eV": {"r²SCAN+rVV10": 4.55, "PBEsol": 4.66, "RPBE": 4.27}, "top_layer's_d_band_centre_from_the_Fermi_level_eV": {"r²SCAN+rVV10": {"Ag": -4.51}}}, "free_atom": {"moment_muB": {"r²SCAN+rVV10": 2.0, "PBEsol": 2.0, "RPBE": 2.0}}, "run_times": ["r²SCAN+rVV10 relaxation of a bulk metal in the DFT code (1 atoms): 8 s on 8 vCPUs (AMD EPYC).", "r²SCAN+rVV10 relaxation of a clean slab (64 atoms): 290 s on 16 vCPUs (AMD EPYC).", "search for sites and paths on the learned potential PET-OMat-S v1.0.0 (65 atoms): 96 s on 8 vCPUs (AMD EPYC).", "r²SCAN+rVV10 single points that steer the search in the DFT code, 6 runs (65 atoms): 18 to 38 s each on one H100.", "search for sites and paths on the learned potential PET-OMat-S v1.0.0, corrected to the DFT points so far, 3 runs (65 atoms): 88 to 153 s each on 8 vCPUs (AMD EPYC, Intel Xeon).", "r²SCAN+rVV10 points that settle a minimum, and its search for lower states, in the DFT code, 2 runs (65 atoms): 53 to 56 s each on one H100.", "r²SCAN+rVV10 points that settle a saddle, and its search for lower states, in the DFT code (65 atoms): 252 s on one H100.", "r²SCAN+rVV10 single point of a clean slab, with the search for lower states, in the DFT code (64 atoms): 1,291 s on 16 vCPUs (Intel Xeon).", "r²SCAN+rVV10 states of a free atom in the DFT code (1 atoms): 150 s on 8 vCPUs (AMD EPYC).", "r²SCAN+rVV10 single points for the adatom's vibrations in the DFT code, 2 runs (65 atoms): 63 to 146 s each on one H100.", "PBEsol relaxation of a bulk metal in the DFT code (1 atoms): 8 s on 8 vCPUs (AMD EPYC).", "PBEsol relaxation of a clean slab, 2 runs (64 atoms): 42 to 643 s each on 16 vCPUs (Intel Xeon).", "PBEsol single point of a clean slab, with the search for lower states, in the DFT code (64 atoms): 177 s on 16 vCPUs (AMD EPYC).", "PBEsol states of a free atom in the DFT code (1 atoms): 58 s on 8 vCPUs (AMD EPYC).", "PBEsol points that settle a minimum, and its search for lower states, in the DFT code, 2 runs (65 atoms): 27 to 38 s each on one H100.", "PBEsol points that settle a saddle, and its search for lower states, in the DFT code (65 atoms): 33 s on one H100.", "RPBE relaxation of a bulk metal in the DFT code (1 atoms): 8 s on 8 vCPUs (AMD EPYC).", "RPBE relaxation of a clean slab, 2 runs (64 atoms): 30 to 497 s each on 16 vCPUs (AMD EPYC 9755).", "RPBE single point of a clean slab, with the search for lower states, in the DFT code (64 atoms): 641 s on 16 vCPUs (Intel Xeon).", "RPBE states of a free atom in the DFT code (1 atoms): 18 s on 8 vCPUs (AMD EPYC).", "RPBE points that settle a minimum, and its search for lower states, in the DFT code, 2 runs (65 atoms): 28 to 29 s each on one H100.", "RPBE points that settle a saddle, and its search for lower states, in the DFT code (65 atoms): 42 s on one H100."]}